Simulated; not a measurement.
{"formula": "Hf5Fe4Ni", "space_group": "P4/mmm", "property": "Bader charges", "method": {"name": "r²SCAN, with Bader's analysis of the density", "program": "our DFT code", "known_error": "In our tests on over 100 crystals, our DFT code's and VASP's mean charges of an element differed by 0.01 e in the median, and by about 0.3 e at most, in perchlorates, where our DFT code's match a calculation with all the electrons."}, "notes": ["Sites are numbered by element in the order of the structure's list, and are given only where an element's atoms differ by 0.05 e or more.", "A Bader charge is not an oxidation state: in a salt it's usually smaller, and in an alloy it also counts how the atoms share the space.", "Our own script averages the atoms' charges, and gives any maximum of the density on a bond between two like atoms of a non-metal or metalloid to those atoms.", "Electrons between the atoms, as in an electride, count as an atom's unless the density has a maximum there.", "The values leave out spin–orbit coupling.", "The remaining notes are on the crystal's structure and ground state.", "r²SCAN puts the magnetic metals Cr, Fe and Co too low in energy beside many of their compounds, so one that has been made can seem unstable, most of all where that element is among its competing phases.", "r²SCAN can give a metal moments that are too large, or that the real one lacks, and can choose the wrong order."], "caution": "The crystal's structure or ground state is in some doubt; see the notes after the results.", "structure": {"cell": {"a": 3.146, "c": 15.725}, "sites": [["Hf", "1a", 0, 0, 0], ["Hf", "2g", 0, 0, 0.199], ["Hf", "2g", 0, 0, 0.3981], ["Fe", "2h", 0.5, 0.5, 0.1004], ["Fe", "2h", 0.5, 0.5, 0.3023], ["Ni", "1d", 0.5, 0.5, 0.5]], "relaxed_in": "r²SCAN", "starting_structure": "a calculated one from the Alexandria database"}, "values": {"mean_charges_e": {"Hf": 1.3, "Fe": -1.29, "Ni": -1.33}, "charges_of_unlike_sites_e": {"Hf1": 1.27, "Hf2": 1.28, "Hf3": 1.34}, "mean_basin_volumes_Å3": {"Hf": 14.0, "Fe": 17.1, "Ni": 17.2}}, "ground_state": {"method": "r²SCAN", "program": "our DFT code", "energy_above_hull_meV_per_atom": 65, "magnetic_order": "antiferromagnetic"}, "notes_on_the_results": {"notes": ["The remaining notes are on the crystal's structure and ground state.", "In its magnetic order, a distortion strains the crystal by up to 0.8%, which is averaged out in the structure that is given."]}, "run_times": {"this_property": ["Our DFT code, r²SCAN single point with Bader charges (20 atoms, 288 k-points, spin-polarised): 98 s on 16 vCPUs (AMD EPYC)."]}}